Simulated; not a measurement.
{"formula": "ScMg4Ag", "space_group": "P4/mmm", "property": "a calculation that gave no result", "of": {"calculation": "magnetocrystalline anisotropy", "settings": {"functional": "r2SCAN", "self-consistent": false}}, "method": {"name": "magnetocrystalline anisotropy, for the crystal as relaxed in r²SCAN", "program": "dft"}, "caution": "The crystal's structure or ground state is in some doubt; see the notes after the results.", "structure": {"cell": {"a": 3.331, "c": 11.492}, "sites": [["Sc", "1a", 0, 0, 0], ["Mg", "2g", 0, 0, 0.3603], ["Mg", "2h", 0.5, 0.5, 0.1849], ["Ag", "1d", 0.5, 0.5, 0.5]], "relaxed_in": "r²SCAN", "starting_structure": "a calculated one from the Alexandria database"}, "ground_state": {"method": "r²SCAN", "program": "dft", "energy_above_hull_meV_per_atom": 20, "magnetic_order": "antiferromagnetic", "kind_of_order_is_decided_in_this_method": false}, "notes_on_the_results": {"notes": ["The anisotropy is not settled, since the spins' response to spin–orbit coupling could not be solved.", "The remaining notes are on the crystal's structure and ground state.", "The crystal lies 20 meV per atom above another structure of this formula, one built by analogy in space group Cmmm.", "The magnetic order is undecided, since the lowest states are too close to rank with confidence. DFT often gives a metal weak moments that the real one lacks, so this one's may not be real."]}, "run_times": {"this_calculation": ["r²SCAN single point with force-theorem magnetic anisotropy, stopped by an error (12 atoms, 162 k-points, spin-polarised): 37 s on 16 vCPUs (AMD EPYC)."]}}